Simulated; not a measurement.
{"formula": "BaVSeS2", "space_group": "Amm2", "property": "orbital make-up of the electronic states", "method": {"name": "r²SCAN, with Löwdin's projections of the states", "program": "our DFT code", "known_error": "In our tests on 61 crystals, our DFT code and VASP agreed within 0.05 eV on a centre and 1 point on a share nine times in ten, but another choice of orbitals often changes a share by 10 to 60% of itself, and typically moves a centre by 0.1 eV, or by 0.3 for an early metal's d and 0.7 for a metal's p."}, "notes": ["Our DFT code projects the states on free atoms' orbitals, made orthogonal by Löwdin's method, and our own script averages over energy, so counts and shares are approximate.", "A shell's centre is the mean energy of the middle 80% of its filled states, over all its element's atoms, and its marks are the means around their 10% and 90% points. Its count includes its share of the bonds, so a formally empty shell has one too.", "Energies are from the Fermi level, and states are counted down to −17 eV. A shell may have gaps between its marks, so its centre is a mean and needn't be a level. Weight in a distant band can pull a mark far out, and the centre too.", "Densities of states are of both spins, and are converged to about 5%, except beside narrow peaks and in dips. Those at the Fermi level are averaged over about 0.1 eV, so beside a steep edge they take in its tail.", "The rest of the states lies in shells that aren't named, such as most elements' outer s, or in no orbital, as between the atoms. Most metals' empty p shells aren't projected on, so their neighbours' counts and shares take in part of that weight.", "The empty d shell of Ba is projected on for the shares, and not for the counts.", "The d shell of Ba is wide enough to take in part of the neighbours' states, so its weight at the Fermi level can be too high.", "These states are calculated without spin–orbit coupling, which would split Ba 5p and Se 4p.", "The remaining notes are on the crystal's structure and ground state.", "Without a U, r²SCAN can turn an insulating sulfide or selenide with moments into a metal, as r²SCAN did GaV₄S₈ in our tests, though most such metals had no gap in HSE06 either.", "r²SCAN can give a metal moments that are too large, or that the real one lacks, and can choose the wrong order."], "values": {"filled_shells": {"Ba 5p": {"electrons_per_atom": 6.0, "centre_eV": -13.09, "lower_mark_eV": -13.7, "upper_mark_eV": -12.2}, "V 3d": {"electrons_per_atom": 3.7, "centre_eV": -2.39, "lower_mark_eV": -5.9, "upper_mark_eV": -0.3}, "Se 4p": {"electrons_per_atom": 4.8, "centre_eV": -2.48, "lower_mark_eV": -4.4, "upper_mark_eV": -0.6}, "S 3p": {"electrons_per_atom": 4.8, "centre_eV": -2.86, "lower_mark_eV": -4.5, "upper_mark_eV": -0.9}}, "states_at_the_fermi_level_per_eV_per_atom": 0.42, "mean_states_per_eV_per_atom_in_ranges_from_the_fermi_level": {"−1.5 to 0 eV": 0.63, "−0.3 to 0 eV": 0.51, "0 to 0.3 eV": 0.36, "0 to 1.5 eV": 0.32}, "shares_at_the_fermi_level_percent": {"V 3d": 53, "S 3p": 24, "Se 4p": 18, "Ba 5d": 2, "the rest": 3}, "states_at_the_fermi_level_per_eV_per_atom_of_its_element": {"Ba 5d": 0.052, "V 3d": 1.11, "Se 4p": 0.38, "S 3p": 0.25}}, "structure": {"cell": {"a": 5.875, "b": 6.757, "c": 11.827}, "sites": [["Ba", "2a", 0, 0, 0], ["Ba", "2b", 0.5, 0, 0.3307], ["V", "4c", 0.2562, 0, 0.6569], ["Se", "4d", 0, 0.2453, 0.2523], ["S", "2a", 0, 0, 0.5066], ["S", "2b", 0.5, 0, 0.8187], ["S", "4e", 0.5, 0.2432, 0.5788]], "relaxed_in": "r²SCAN", "starting_structure": "a calculated one from the Materials Project"}, "ground_state": {"method": "r²SCAN", "program": "our DFT code", "energy_above_hull_meV_per_atom": 54, "magnetic_order": "ferromagnetic"}, "notes_on_the_results": {"notes": ["Within 1.5 eV of the Fermi level the density of states, per eV and atom and averaged over about 0.1 eV, is highest (0.74) at −0.45 eV. Within 1.5 eV of the Fermi level it is lowest (0.14) at +0.90 eV."]}, "run_times": {"this_property": ["Our DFT code, r²SCAN single point with density of states, 2 runs (10 atoms, 6×6×6 k-mesh, 11×11×11 k-mesh for the density of states, spin-polarised): 89 s to 1.7 min each on 16 vCPUs (AMD EPYC).", "Of these, the runs added for the analysis of the shells (methods run: r²SCAN) used 24 vCPU-minutes.", "Of these, the runs added for the analysis of the Fermi level (methods run: r²SCAN) used 27 vCPU-minutes.", "A calculation may also rest on runs that weren't added for it."]}}